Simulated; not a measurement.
{"material": "amorphous SiO₂/largely crystalline HfO₂ with an oxide layer of 75% Lu and 25% Ge", "family": "dipole layers between amorphous silica and largely crystalline hafnia", "design": {"dopant": "Ge", "codopant": "Lu", "share": 75}, "added_cations_1e14_per_cm2": {"Ge": 1.81, "Lu": 5.44}, "method": "Learned potentials made this structure. NEP89 quenched the two films, and PET-MAD relaxed them, and then, with every mass set to 25 u, melted the middle of the stack at 5000 K, held it at 3200 K for 4.5 ps, cooled it to 1400 K in 9 ps and then to 100 K, and relaxed it. r²SCAN at 500 eV (PAW, Γ point, dipole correction) then relaxed it for up to 12 steps, towards 0.12 eV/Å. Atoms tagged 0 stayed where the potentials put them, and those tagged 2 moved as one body. The undoped stacks' and crystalline oxides' values were calculated beforehand in the DFT code, with the same PAW files. A threshold shift is the vacuum step of a blank, which is the same stack with a layer of HfO₂, less this stack's.", "check_against_measurements": "This method missed its check: for six elements, differences between mean shifts were 0.32 V off, where 0.25 was allowed and predicting no change gives 0.44. That supports a large change's direction, and not its size. The other quantities are unchecked. No measured shift was compared for Ge. No measured shift was compared for Lu.", "limits": "There is no silicon channel, gate metal or fixed charge, and the layer was put at the interface by hand. The potentials have no explicit long-range electrostatics. PET-MAD's energies favour large dipoles more than r²SCAN's do, so it probably exaggerates differences between layers. The slab's free faces can set its gap. The melt's height is fixed by an assumed volume for each oxide, which the added thickness mostly repeats.", "note": "This is one small glass. Its step scatters from glass to glass by 0.6 to 1.2 V, depending on the layer, so only the mean of many is a prediction. A state's shares are as the DFT code divides it among the atoms, and another division would give other shares.", "zero_of_the_shifts": "The blank only adds HfO₂ to HfO₂, which should shift nothing, yet its vacuum step lies 0.26 ± 0.05 V from that of the stack with no layer, for an unknown cause. So the zero of these shifts is unsure by about that much, and those from the blank were mostly more negative than the measured ones. This layer's mean shift is negative from the blank and positive from the stack with no layer, so the calculation doesn't show which way it moves a threshold.", "threshold_shift_of_all_cells_V": {"mean": -0.256, "standard_error": 0.082, "cells": 127, "mean_from_the_stack_with_no_layer": 0.015}, "r2SCAN": {"vacuum_step_hafnia_less_silica_eV": -1.7, "slab_gap_eV": 3.923, "highest_filled_state_shares": {"Si": 0.03, "O": 0.83, "Hf": 0.0, "Lu": 0.14, "Ge": 0.0}, "lowest_empty_state_shares": {"Si": 0.0, "O": 0.51, "Hf": 0.4, "Lu": 0.03, "Ge": 0.05}, "threshold_shift_V": 0.221, "largest_force_left_eV_per_angstrom": 0.157, "dopants": {"Ge": {"effective_coordination_number": 3.99, "oxygen_bond_angstrom": 1.73, "share_of_its_oxygens_on_Si": 0.25, "share_of_its_oxygens_on_Hf": 0.88}, "Lu": {"effective_coordination_number": 5.24, "oxygen_bond_angstrom": 2.194, "share_of_its_oxygens_on_Si": 0.5, "share_of_its_oxygens_on_Hf": 0.54}}, "Si_O_Si_bridges": 40, "oxygens_on_one_Si": 16, "O_O_bonds": 0}, "structure_from_the_learned_potentials": {"cell_angstrom": [10.5, 10.5, 29.0], "elements": "Si O Si O O O O O O Si O O Si O O O Si O O O Si O O O Si O O O O O Si O Si Si Si Si Si Si O O O O O Si Si O O O Si O O Si O Si Si O O Si O Si O O O O Si O O O O O Si O O Hf O O O O O O O O Hf Hf O Hf O O Hf O O O O O O O O O Hf Hf Hf Hf Hf Hf Hf O Hf O O O O O Hf Hf Hf Hf O O O Hf O O O Hf O O O Hf O O O O O Hf Hf O O O O Hf O Hf O O O O O O Lu Lu O Lu O Lu O O O O O Ge O O Ge Lu Lu", "tags": "001010011000010001111111000001010000111000110110110101100110010001101110211221221112112121212112221212111221111211212211222211222212122112121221111111111111111111111", "positions_angstrom": [[4.132, 8.754, 5.925], [2.688, 8.373, 5.223], [7.344, 8.196, 14.343], [7.721, 10.191, 6.286], [8.21, 2.305, 12.849], [3.812, 10.216, 6.533], [1.936, 1.716, 6.044], [4.503, 6.871, 12.239], [0.659, 0.949, 15.472], [5.612, 3.394, 6.637], [0.353, 2.418, 8.133], [10.269, 0.332, 6.64], [8.254, 7.881, 8.461], [9.347, 2.634, 10.34], [8.756, 3.938, 7.896], [3.432, 5.638, 8.343], [9.342, 2.672, 8.727], [4.336, 2.643, 10.241], [3.507, 9.268, 11.961], [6.815, 2.861, 10.627], [1.491, 10.303, 14.724], [5.504, 5.067, 10.264], [7.796, 0.507, 11.283], [1.59, 6.042, 10.042], [0.407, 1.832, 6.595], [3.043, 1.366, 8.313], [9.001, 9.326, 8.443], [4.945, 4.82, 6.214], [0.233, 7.231, 5.545], [5.283, 5.07, 19.448], [9.237, 6.753, 5.983], [3.503, 7.833, 9.839], [8.638, 3.799, 6.269], [2.546, 6.866, 8.968], [3.883, 5.871, 6.788], [1.753, 7.31, 6.071], [1.704, 4.714, 11.009], [8.074, 2.078, 11.196], [2.554, 0.936, 10.868], [9.83, 2.774, 5.768], [2.514, 5.866, 5.893], [5.71, 3.415, 8.241], [3.844, 5.613, 14.573], [3.318, 6.108, 13.066], [7.04, 8.724, 6.067], [0.391, 4.662, 11.991], [2.043, 0.413, 13.334], [8.46, 1.379, 8.249], [5.581, 3.558, 9.839], [10.339, 8.45, 11.957], [4.424, 7.41, 6.813], [9.646, 5.26, 12.828], [5.634, 8.903, 5.263], [4.378, 8.185, 11.179], [0.622, 7.877, 13.204], [9.16, 6.843, 7.606], [8.917, 5.226, 5.556], [2.904, 2.093, 9.804], [8.113, 7.44, 9.984], [3.354, 1.25, 6.744], [6.888, 8.104, 7.589], [2.899, 4.847, 12.133], [7.098, 3.296, 5.972], [4.581, 2.198, 6.233], [8.854, 0.055, 7.399], [1.898, 3.374, 10.111], [6.265, 3.452, 14.201], [1.863, 7.658, 7.69], [5.925, 8.464, 10.939], [7.867, 8.59, 20.032], [3.219, 0.331, 12.225], [8.114, 7.74, 5.32], [9.143, 1.594, 23.722], [6.158, 9.302, 18.65], [7.913, 5.08, 20.073], [6.334, 1.592, 23.773], [9.144, 5.097, 23.72], [0.63, 0.04, 19.25], [1.404, 3.343, 21.961], [3.899, 8.593, 23.724], [5.845, 5.531, 16.282], [7.997, 3.348, 18.129], [4.805, 7.266, 16.357], [10.438, 10.341, 23.349], [2.891, 3.743, 17.846], [4.139, 0.524, 16.539], [3.894, 1.599, 23.718], [10.48, 5.235, 19.56], [7.771, 1.594, 22.25], [8.355, 5.146, 11.95], [3.935, 6.842, 21.764], [5.972, 7.224, 18.117], [9.15, 8.595, 23.723], [8.254, 2.217, 15.642], [7.514, 7.394, 12.958], [3.891, 5.097, 23.724], [6.333, 5.092, 23.774], [3.929, 3.35, 21.764], [9.771, 6.288, 15.983], [5.188, 6.843, 23.349], [3.887, 3.638, 19.543], [2.523, 5.095, 22.248], [9.283, 3.461, 19.652], [9.184, 6.758, 19.593], [6.758, 5.043, 18.069], [6.654, 3.344, 21.96], [10.441, 6.844, 23.345], [2.749, 1.926, 20.138], [0.394, 2.694, 18.525], [5.45, 0.771, 18.246], [4.657, 9.138, 17.234], [9.18, 3.342, 21.766], [4.815, 3.899, 15.462], [7.071, 1.675, 17.223], [7.771, 5.094, 22.249], [4.18, 7.048, 19.682], [9.183, 10.342, 21.765], [1.084, 5.094, 23.771], [0.65, 7.207, 16.998], [9.173, 10.154, 19.644], [1.084, 1.592, 23.777], [6.34, 8.595, 23.775], [6.657, 10.343, 21.957], [5.184, 3.344, 23.347], [5.169, 8.685, 20.141], [5.668, 3.296, 17.268], [6.659, 6.845, 21.963], [5.191, 10.342, 23.348], [1.407, 10.344, 21.961], [3.934, 10.34, 21.766], [10.238, 8.354, 19.144], [9.184, 6.845, 21.763], [5.907, 0.945, 15.642], [2.526, 8.595, 22.249], [2.52, 1.594, 22.25], [5.823, 8.144, 14.933], [2.776, 5.164, 20.082], [1.41, 6.845, 21.955], [8.527, 1.587, 20.104], [10.434, 3.342, 23.35], [7.928, 10.434, 18.043], [7.776, 8.594, 22.25], [1.091, 8.592, 23.772], [2.546, 8.222, 19.938], [7.652, 9.698, 13.772], [4.589, 0.971, 12.757], [8.56, 6.074, 17.695], [0.632, 8.936, 14.436], [1.434, 2.68, 16.316], [1.633, 8.786, 18.145], [2.762, 9.785, 15.651], [6.46, 0.881, 13.512], [3.483, 2.409, 15.546], [1.566, 5.434, 18.086], [0.513, 4.63, 16.375], [2.098, 7.172, 13.148], [2.446, 0.949, 17.632], [8.366, 7.624, 15.457], [10.239, 6.543, 13.754], [8.03, 3.267, 14.307], [3.252, 6.857, 17.745], [9.204, 4.542, 14.327], [1.542, 1.467, 19.014], [6.732, 6.335, 11.262], [8.301, 8.985, 11.606]]}, "structure_after_r2SCAN": {"cell_angstrom": [10.5, 10.5, 29.0], "elements": "Si O Si O O O O O O Si O O Si O O O Si O O O Si O O O Si O O O O O Si O Si Si Si Si Si Si O O O O O Si Si O O O Si O O Si O Si Si O O Si O Si O O O O Si O O O O O Si O O Hf O O O O O O O O Hf Hf O Hf O O Hf O O O O O O O O O Hf Hf Hf Hf Hf Hf Hf O Hf O O O O O Hf Hf Hf Hf O O O Hf O O O Hf O O O Hf O O O O O Hf Hf O O O O Hf O Hf O O O O O O Lu Lu O Lu O Lu O O O O O Ge O O Ge Lu Lu", "tags": "001010011000010001111111000001010000111000110110110101100110010001101110211221221112112121212112221212111221111211212211222211222212122112121221111111111111111111111", "positions_angstrom": [[4.132, 8.754, 5.925], [2.688, 8.373, 5.223], [7.246, 8.36, 14.116], [7.721, 10.191, 6.286], [8.145, 2.533, 12.788], [3.812, 10.216, 6.533], [1.936, 1.716, 6.044], [4.428, 6.981, 12.145], [0.471, 1.124, 15.315], [5.612, 3.394, 6.637], [0.353, 2.418, 8.133], [10.269, 0.332, 6.64], [8.254, 7.881, 8.461], [9.337, 2.709, 10.329], [8.756, 3.938, 7.896], [3.432, 5.638, 8.343], [9.342, 2.672, 8.727], [4.299, 2.662, 10.233], [3.453, 9.366, 11.866], [6.776, 3.057, 10.608], [1.291, 10.406, 14.684], [5.343, 5.148, 10.209], [7.68, 0.704, 11.226], [1.56, 6.096, 10.042], [0.407, 1.832, 6.595], [3.043, 1.366, 8.313], [9.001, 9.326, 8.443], [4.945, 4.82, 6.214], [0.233, 7.231, 5.545], [5.235, 5.349, 19.237], [9.237, 6.753, 5.983], [3.486, 7.889, 9.775], [8.638, 3.799, 6.269], [2.546, 6.866, 8.968], [3.883, 5.871, 6.788], [1.753, 7.31, 6.071], [1.646, 4.764, 10.996], [8.02, 2.261, 11.161], [2.433, 1.025, 10.857], [9.83, 2.774, 5.768], [2.514, 5.866, 5.893], [5.71, 3.415, 8.241], [3.693, 5.902, 14.52], [3.204, 6.291, 12.973], [7.04, 8.724, 6.067], [0.308, 4.698, 11.949], [1.985, 0.415, 13.327], [8.46, 1.379, 8.249], [5.497, 3.637, 9.812], [10.281, 8.726, 11.786], [4.424, 7.41, 6.813], [9.529, 5.396, 12.659], [5.634, 8.903, 5.263], [4.342, 8.301, 11.093], [0.516, 8.07, 13.014], [9.16, 6.843, 7.606], [8.917, 5.226, 5.556], [2.861, 2.139, 9.778], [8.08, 7.46, 9.97], [3.354, 1.25, 6.744], [6.888, 8.104, 7.589], [2.799, 4.945, 12.161], [7.098, 3.296, 5.972], [4.581, 2.198, 6.233], [8.854, 0.055, 7.399], [1.881, 3.446, 10.086], [6.076, 3.698, 14.141], [1.863, 7.658, 7.69], [5.886, 8.589, 10.855], [7.84, 8.848, 19.624], [3.127, 0.405, 12.182], [8.114, 7.74, 5.32], [9.109, 1.865, 23.307], [6.144, 9.485, 18.287], [7.9, 5.373, 19.713], [6.3, 1.862, 23.357], [9.11, 5.367, 23.304], [0.578, 0.376, 18.648], [1.37, 3.614, 21.545], [3.865, 8.863, 23.308], [5.825, 5.695, 16.042], [7.956, 3.662, 17.775], [4.733, 7.397, 16.02], [10.404, 10.612, 22.933], [3.089, 4.276, 17.147], [4.099, 0.703, 16.285], [3.86, 1.87, 23.303], [10.453, 5.517, 19.2], [7.737, 1.864, 21.834], [8.285, 5.213, 11.729], [3.901, 7.113, 21.348], [5.876, 7.418, 17.814], [9.116, 8.866, 23.307], [8.166, 2.438, 15.479], [7.546, 7.51, 12.789], [3.857, 5.367, 23.308], [6.299, 5.363, 23.358], [3.895, 3.621, 21.348], [9.654, 6.53, 15.696], [5.154, 7.114, 22.934], [3.925, 3.868, 19.006], [2.489, 5.365, 21.832], [9.27, 3.769, 19.255], [9.199, 7.052, 19.203], [6.698, 5.321, 17.843], [6.62, 3.614, 21.544], [10.407, 7.114, 22.929], [2.7, 2.242, 19.736], [0.442, 3.114, 18.13], [5.344, 0.93, 17.98], [4.734, 9.34, 16.774], [9.146, 3.613, 21.35], [4.55, 4.12, 15.442], [7.005, 1.917, 17.044], [7.737, 5.364, 21.833], [4.132, 7.301, 19.307], [9.149, 10.612, 21.35], [1.05, 5.365, 23.355], [0.485, 7.398, 16.824], [9.163, 10.422, 19.249], [1.05, 1.863, 23.361], [6.306, 8.866, 23.359], [6.623, 10.613, 21.541], [5.15, 3.614, 22.931], [5.14, 8.925, 19.777], [5.497, 3.489, 17.301], [6.625, 7.115, 21.547], [5.157, 10.612, 22.932], [1.373, 10.614, 21.545], [3.9, 10.611, 21.35], [10.264, 8.679, 18.955], [9.15, 7.116, 21.347], [5.852, 1.21, 15.459], [2.492, 8.865, 21.834], [2.486, 1.865, 21.834], [5.687, 8.251, 14.552], [2.728, 5.352, 19.604], [1.376, 7.116, 21.539], [8.493, 1.871, 19.659], [10.4, 3.613, 22.934], [7.876, 10.662, 17.686], [7.742, 8.864, 21.835], [1.057, 8.863, 23.356], [2.537, 8.531, 19.607], [7.535, 9.859, 13.559], [4.472, 1.069, 12.72], [8.473, 6.342, 17.39], [0.47, 9.03, 14.336], [1.382, 2.938, 15.813], [1.596, 8.969, 17.785], [2.439, 9.922, 15.783], [6.396, 1.085, 13.339], [3.417, 2.54, 15.089], [1.527, 5.657, 17.69], [0.448, 4.889, 15.973], [1.992, 7.368, 12.976], [2.561, 1.616, 17.252], [8.236, 7.89, 15.292], [10.126, 6.727, 13.494], [7.816, 3.525, 14.202], [3.146, 7.193, 17.396], [8.97, 4.829, 14.178], [1.502, 1.802, 18.591], [6.625, 6.414, 11.176], [8.196, 9.158, 11.431]]}, "run_times": ["melt and quench of 2 cells with the learned potential PET-MAD, 64 runs (165 atoms): 2,014 to 6,081 s each on 4 vCPUs (AMD EPYC, Intel Xeon).", "r²SCAN relaxation, 128 runs (165 atoms): 111 to 1,196 s each on 16 vCPUs (AMD EPYC, Intel Xeon).", "HSE06 single point, 4 runs (165 atoms): 721 to 975 s each on 16 vCPUs (AMD EPYC, Intel Xeon)."]}